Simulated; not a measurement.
{"title": "On BaF₂(111), one Ba atom takes 1 I in exchange for the surface's halide", "sort": "ligand exchange", "process": "A model of a step in thermal atomic layer etching. Materials and reagents are varied systematically, so this pair needn't be a known or workable etch.", "surface": "BaF₂(111). The reacting atom is one of the top Ba atoms, chosen for its low coordination. It starts with 7 F as neighbours, of which no F is terminal.", "notation": "Each energy is that of its equation's right side less the left, so it's negative where energy is released. What isn't in square brackets is a gas.", "series": [{"series": "On fluorides and fluorinated surfaces, a metal atom takes 1 I in exchange for the surface's halide", "what_changes": "the surface", "here": "BaF₂(111)"}, {"series": "On the (111) face of a fluorite difluoride, a metal atom takes 1 I in exchange for the surface's halide", "what_changes": "the compound", "here": "BaF₂"}, {"series": "On BaF₂(111), one Ba atom takes 1 of an anionic ligand in exchange for the surface's halide", "what_changes": "the ligand", "here": "I"}, {"series": "On BaF₂(111), one Ba atom takes one I after another", "what_changes": "their number", "here": 1}], "method": {"slab": "The slab was cut from the crystal, at r²SCAN+rVV10's lattice, as a stoichiometric and nonpolar one whose ending the learned potential PET-MAD chose. Both its sides were relaxed in r²SCAN+rVV10 before its lowest atoms were held. For this record DFT relaxed all but the 18 held atoms of the slab's 81 (Ba₂₇F₅₄), in a periodic cell of 13.07 by 13.07 Å at 60° (1.48 nm²) that is 27.5 Å high.", "dft": "Plane-wave PAW DFT in our DFT code, with a cutoff of 570 eV (around which the plane waves fade out), the Γ point alone, Gaussian smearing of 0.02 eV and a dipole correction. Each gas is one molecule in a box, at the same cutoff. Structures were converged on r²SCAN+rVV10's own forces, to 0.03 eV/Å unless a doubt says otherwise, by our optimiser, in which a learned potential only chooses the next point. Each energy is then a single point with a search for lower electronic states, magnetic ones included. The values in HSE06-D3(BJ), rev-vdW-DF2, RPBE and ωB97M-V are such single points on r²SCAN+rVV10's structures, and not those methods' own minima or saddles. RPBE has no dispersion term, so can put a state that dispersion binds, as it does a large adsorbed molecule, far too high.", "search": "Each changed surface was searched with the potential PET-MAD-S 1.6, learned from r²SCAN without spin, with D3(BJ) added, in 144 to 480 relaxations from random starts, short hot dynamics, ligands placed anew and hops of anions. Only forms in which every ligand is whole and bonded to the reacting atom, and no other metal atom has moved by over 1.6 Å, were counted. Those counts include a deeper search, from new starts and with more moves of anions, for the surface without its Ba atom and 2 F. The vacancy was also searched without the limit on moves, which gained 0.1 eV at most. Molecules' shapes and spins were searched with the learned potential OrbMol-v2. DFT relaxed the lowest one or few of each, and its own lowest is given. A lower form may exist.", "crystal": "The bulk crystal is BaF₂ in the space group Fm-3m, relaxed in r²SCAN+rVV10, with a 6×6×6 mesh of k-points."}, "known_errors": ["This sort missed our check against the temperatures at which chlorosilanes and TiCl₄ begin to etch fluoride powders, which tests only an order. Over 17 cases, the energy of an atom's whole removal from one flat face in r²SCAN+rVV10 put 28 of 38 like pairs (74%) in the measured order, where the mark was 75% and chance gives 50%. Those cases rest on seven slabs, and no other ligand or sort of surface was tested.", "A search with twice the effort and another seed led DFT to a form of one of the changed surfaces over 0.1 eV lower in 11 of 46 repeated cases (by up to 1.33 eV). Those repeats were made without any deeper search. On halides, slabs with 1.5 to 2.1 times the atoms changed 12 cases' energies by 0.076 eV on average (2.1% of their mean size), and by at most 0.22. VASP, on the same structures and where it found the same total moments, changed 26 cases' energies by 0.035 eV on average (1.3% of their mean size), and by at most 0.18. A finer k-mesh changed 24 cases' energies by 0.007 eV on average (0.2% of their mean size), and by at most 0.08.", "With two or more ligands on the atom, one search alone can miss a far lower form. ", "Molecules and crystals passed our check of the changes between like cases, against measured or tabulated enthalpies, which include the vibrations that these energies lack. r²SCAN+rVV10's mean errors, with their shares of the enthalpies' mean size, were 0.17 eV (5%) for 19 sublimations of halides, 0.10 eV (9%) for 13 gaseous dimers and adducts, 0.31 eV (33%) for 9 gas reactions that each exchange two to four F for Cl (half of it from InF₃ alone) and 0.33 eV (35%) for 4 reactions that form gaseous acetylacetonates. In the first two groups its values mostly lie above the enthalpies. On r²SCAN+rVV10's structures the four shares were 4, 8, 50 and 52% in HSE06-D3(BJ); 11, 10, 39 and 46% in rev-vdW-DF2; 43, 42, 41 and 53% in RPBE; 4, 5, 35 and 24% in ωB97M-V.", "Energies are electronic ones, extrapolated to no smearing, with no zero-point, thermal or entropy terms and no spin–orbit coupling. They hold for this slab and coverage, and the slab's size wasn't varied for this case.", "These are differences between minima. No barrier was calculated, nor any decomposition of the ligands, and each gas is the one written molecule, though some would condense or form larger ones."], "values": [{"quantity": "energy to take up the last ligand from its acid", "definition": "[the starting surface] + HI → [the surface with 1 I on its Ba atom and 1 F fewer] + HF", "eV": {"r²SCAN+rVV10": -0.38, "HSE06-D3(BJ)": -0.64, "rev-vdW-DF2": -0.24, "RPBE": -0.11, "ωB97M-V": -0.42}, "agreement": "The 4 methods with dispersion agree on the sign, and span 0.40 eV, or 105% of r²SCAN+rVV10's value. RPBE, without dispersion, has the same sign as r²SCAN+rVV10."}, {"quantity": "energy for the atom to leave with its ligands", "definition": "[the surface with 1 I on its Ba atom and 1 F fewer] → [the surface without its Ba atom and 2 F] + BaFI", "eV": {"r²SCAN+rVV10": 5.92, "HSE06-D3(BJ)": 5.97, "rev-vdW-DF2": 5.44, "RPBE": 4.06, "ωB97M-V": 6.12}, "agreement": "The 4 methods with dispersion agree on the sign, and span 0.68 eV, or 11% of r²SCAN+rVV10's value. RPBE, without dispersion, has the same sign as r²SCAN+rVV10."}, {"quantity": "energy for the atom to leave as its plain halide", "definition": "[the starting surface] → [the surface without its Ba atom and 2 F] + BaF₂", "eV": {"r²SCAN+rVV10": 5.99, "HSE06-D3(BJ)": 5.87, "rev-vdW-DF2": 5.5, "RPBE": 4.29, "ωB97M-V": 6.19}, "agreement": "The 4 methods with dispersion agree on the sign, and span 0.69 eV, or 12% of r²SCAN+rVV10's value. RPBE, without dispersion, has the same sign as r²SCAN+rVV10."}, {"quantity": "energy of the whole removal from this site", "definition": "[the starting surface] + HI → [the surface without its Ba atom and 2 F] + BaFI + HF", "eV": {"r²SCAN+rVV10": 5.54, "HSE06-D3(BJ)": 5.33, "rev-vdW-DF2": 5.2, "RPBE": 3.95, "ωB97M-V": 5.7}, "agreement": "The 4 methods with dispersion agree on the sign, and span 0.50 eV, or 9% of r²SCAN+rVV10's value. RPBE, without dispersion, has the same sign as r²SCAN+rVV10."}, {"quantity": "energy of the whole removal from the bulk crystal", "definition": "[one Ba atom's share of the bulk crystal] + HI → BaFI + HF", "eV": {"r²SCAN+rVV10": 3.6, "HSE06-D3(BJ)": 3.48, "rev-vdW-DF2": 3.39, "RPBE": 2.44, "ωB97M-V": 3.65}, "agreement": "The 4 methods with dispersion agree on the sign, and span 0.26 eV, or 7% of r²SCAN+rVV10's value. RPBE, without dispersion, has the same sign as r²SCAN+rVV10."}, {"quantity": "energy to take up the last ligand from another reagent", "definition": "[the starting surface] + SiI₄ → [the surface with 1 I on its Ba atom and 1 F fewer] + SiFI₃", "eV": {"r²SCAN+rVV10": -0.95, "HSE06-D3(BJ)": -1.02, "rev-vdW-DF2": -0.74, "RPBE": -0.59, "ωB97M-V": -1.0}, "agreement": "The 4 methods with dispersion agree on the sign, and span 0.28 eV, or 29% of r²SCAN+rVV10's value. RPBE, without dispersion, has the same sign as r²SCAN+rVV10."}, {"quantity": "energy of the whole removal from this site by that reagent", "definition": "[the starting surface] + SiI₄ → [the surface without its Ba atom and 2 F] + BaFI + SiFI₃", "eV": {"r²SCAN+rVV10": 4.97, "HSE06-D3(BJ)": 4.96, "rev-vdW-DF2": 4.7, "RPBE": 3.47, "ωB97M-V": 5.12}, "agreement": "The 4 methods with dispersion agree on the sign, and span 0.42 eV, or 8% of r²SCAN+rVV10's value. RPBE, without dispersion, has the same sign as r²SCAN+rVV10."}], "states": {"about": "All of these are r²SCAN+rVV10's, unless a key names another method. An atom's number is its place in the cell, and a bonded neighbour is any atom within about 1.3 times the sum of the covalent radii. A slab's gap and edges are those of the whole thin slab at its k-points, surface states and underside included, so they aren't the material's own. Where a molecule has no bound empty level, its LUMO is a state of its box. The dipole is the whole cell's, and is positive where its positive end is on top. Numbers differ from state to state. Positions are those of the reacting atom, its ligands and their bonded neighbours, or of the atoms around a vacancy, with the vacuum along +z.", "each": [{"state": "the starting surface", "formula": "Ba₂₇F₅₄", "bonded_neighbours_Å": {"Ba26": "F46 2.64, F64 2.64, F66 2.64, F72 2.64, F37 2.67, F51 2.67, F59 2.68"}, "bonds_that_tie_it_to_the_surface_Å": {"Ba26": [2.64, 2.64, 2.64, 2.64, 2.67, 2.67, 2.68]}, "bader_charges_e": {"Ba26": 1.72}, "gap_eV": {"r²SCAN+rVV10": 6.94, "HSE06-D3(BJ)": 7.97}, "band_edges_from_the_vacuum_eV": {"r²SCAN+rVV10": {"highest_filled": -7.68, "lowest_empty": -0.74}, "HSE06-D3(BJ)": {"highest_filled": -8.71, "lowest_empty": -0.74}}, "dipole_e_Å": 0.0, "positions_Å": "Ba26 4.36 7.55 13.90; F37 2.18 8.80 12.99; F46 4.36 7.55 11.26; F51 6.54 8.80 12.99; F59 4.36 5.03 12.99; F64 4.36 10.06 14.69; F66 2.18 6.29 14.70; F72 6.53 6.29 14.69"}, {"state": "the surface with 1 I on its Ba atom and 1 F fewer", "formula": "Ba₂₇IF₅₃", "bonded_neighbours_Å": {"Ba26": "F71 2.60, F65 2.60, F58 2.60, F46 2.64, F63 2.67, F37 2.67, I81 3.52"}, "bonds_that_tie_it_to_the_surface_Å": {"Ba26": [2.6, 2.6, 2.6, 2.64, 2.67, 2.67]}, "ligands'_bonds_to_metal_atoms_Å": ["I: I81–Ba24 3.52, I81–Ba26 3.52, I81–Ba27 3.53"], "rise_from_its_starting_place_Å": 0.0, "bader_charges_e": {"Ba26": 1.68, "I81": -0.79}, "gap_eV": {"r²SCAN+rVV10": 5.02, "HSE06-D3(BJ)": 5.41}, "band_edges_from_the_vacuum_eV": {"r²SCAN+rVV10": {"highest_filled": -6.35, "lowest_empty": -1.33}, "HSE06-D3(BJ)": {"highest_filled": -6.76, "lowest_empty": -1.34}}, "dipole_e_Å": -0.52, "positions_Å": "Ba24 2.08 11.38 13.90; Ba26 4.36 7.44 13.90; Ba27 6.63 11.37 13.90; F37 2.27 8.86 13.03; F46 4.36 7.53 11.25; F58 4.36 5.01 12.97; F63 6.45 8.85 13.03; F65 2.17 6.26 14.64; F71 6.55 6.26 14.64; I81 4.35 10.06 16.25"}, {"state": "HI", "formula": "HI", "bonded_neighbours_Å": {"H1": "I2 1.61"}, "bader_charges_e": {"H1": -0.06, "I2": 0.06}}, {"state": "HF", "formula": "HF", "bonded_neighbours_Å": {"H1": "F2 0.92"}, "bader_charges_e": {"H1": 0.72, "F2": -0.72}}, {"state": "the surface without its Ba atom and 2 F", "formula": "Ba₂₆F₅₂", "other_starts_relaxed_by_dft_lie_higher_by_eV": [0.3, 0.53], "bonded_neighbours_Å": {"F36": "Ba22 2.51, Ba24 2.61, Ba5 2.62", "F50": "Ba20 2.52, Ba26 2.61, Ba12 2.62", "F58": "Ba25 2.57, Ba19 2.57, Ba16 2.67", "F45": "Ba16 2.54, Ba5 2.54, Ba12 2.54", "F62": "Ba24 2.49, Ba26 2.49", "Ba22": "F36 2.51, F52 2.56, F28 2.57, F65 2.59, F43 2.64, F67 2.64", "Ba20": "F50 2.52, F52 2.55, F51 2.57, F64 2.59, F69 2.64, F67 2.64", "Ba25": "F56 2.52, F61 2.56, F58 2.57, F63 2.59, F66 2.63, F43 2.64"}, "gap_eV": {"r²SCAN+rVV10": 5.94, "HSE06-D3(BJ)": 6.9}, "dipole_e_Å": 0.22, "positions_Å": "Ba20 8.79 7.68 13.81; Ba22 13.00 7.68 13.81; Ba25 15.29 3.61 13.82; F36 15.06 8.87 12.99; F45 17.43 7.53 10.93; F50 6.73 8.87 12.99; F58 17.43 4.80 13.03; F62 17.43 10.73 15.13"}, {"state": "BaFI", "formula": "BaIF", "bonded_neighbours_Å": {"Ba1": "F2 2.17, I3 3.16"}, "bader_charges_e": {"Ba1": 1.59, "F2": -0.79, "I3": -0.8}, "homo_lumo_gap_eV": {"r²SCAN+rVV10": 3.98, "HSE06-D3(BJ)": 4.0}, "positions_Å": "Ba1 8.64 7.55 8.40; F2 6.80 6.59 7.76; I3 9.26 10.58 7.75"}, {"state": "BaF₂", "formula": "BaF₂", "bonded_neighbours_Å": {"Ba1": "F3 2.21, F2 2.21"}, "bader_charges_e": {"Ba1": 1.63, "F3": -0.81}}, {"state": "SiI₄", "formula": "SiI₄", "bonded_neighbours_Å": {"Si1": "I5 2.44, I3 2.44, I2 2.44, I4 2.44"}, "bader_charges_e": {"Si1": 2.04, "I5": -0.51}}, {"state": "SiFI₃", "formula": "SiI₃F", "bonded_neighbours_Å": {"Si1": "F2 1.58, I5 2.42, I3 2.42, I4 2.42"}, "bader_charges_e": {"Si1": 2.5, "F2": -0.87, "I5": -0.54}}]}, "run_times": ["r²SCAN+rVV10 relaxation in our DFT code, with the learned potential PET-MAD choosing the steps, 8 runs (78 to 81 atoms): 27 to 72 s each on 16 vCPUs (AMD EPYC).", "r²SCAN+rVV10 single point in our DFT code, with a search for lower electronic states, 8 runs (78 to 81 atoms): 38 to 72 s each on 16 vCPUs (AMD EPYC).", "search for low forms with the learned potential PET-MAD and D3(BJ), 5 runs (78 to 81 atoms): 505 to 1,252 s each on 16 vCPUs (AMD EPYC, Intel Xeon).", "search for low forms with the learned potential PET-MAD and D3(BJ) (81 atoms): 1,353 s on 32 vCPUs (AMD EPYC).", "rev-vdW-DF2 single point in our DFT code, with a search for lower electronic states, 4 runs (78 to 81 atoms): 28 to 31 s each on 16 vCPUs (AMD EPYC).", "RPBE single point in our DFT code, with a search for lower electronic states, 4 runs (78 to 81 atoms): 19 to 27 s each on 16 vCPUs (AMD EPYC).", "HSE06-D3(BJ) single point in our DFT code, with a search for lower electronic states, 3 runs (78 to 81 atoms): 11 to 18 s each on one H200.", "ωB97M-V single point in our DFT code, with a search for lower electronic states, 4 runs (78 to 81 atoms): 24 to 29 s each on one H200.", "search for a molecule's low forms with the learned potential OrbMol-v2, 6 runs (2 to 5 atoms): 9 to 16 s each on 8 vCPUs (AMD EPYC).", "r²SCAN+rVV10 relaxation of a molecule in our DFT code, with the learned potential OrbMol-v2 choosing the steps, 6 runs (2 to 5 atoms): 12 to 26 s each on 16 vCPUs (AMD EPYC).", "r²SCAN+rVV10 single point of a molecule in our DFT code, with a search for lower electronic states, 6 runs (2 to 5 atoms): 32 to 56 s each on 8 vCPUs (AMD EPYC).", "rev-vdW-DF2 single point of a molecule in our DFT code, with a search for lower electronic states, 6 runs (2 to 5 atoms): 18 to 25 s each on 8 vCPUs (AMD EPYC).", "RPBE single point of a molecule in our DFT code, with a search for lower electronic states, 6 runs (2 to 5 atoms): 9 to 15 s each on 8 vCPUs (AMD EPYC).", "HSE06-D3(BJ) single point of a molecule in our DFT code, with a search for lower electronic states, 4 runs (2 to 3 atoms): 19 to 32 s each on 8 vCPUs (AMD EPYC).", "ωB97M-V single point of a molecule in our DFT code, with a search for lower electronic states, 4 runs (2 to 3 atoms): 58 to 90 s each on 8 vCPUs (AMD EPYC).", "HSE06-D3(BJ) single point in our DFT code, with a search for lower electronic states (78 atoms): 15 s on one H100.", "HSE06-D3(BJ) single point of a molecule in our DFT code, with a search for lower electronic states, 2 runs (5 atoms): 11 to 17 s each on one H200.", "ωB97M-V single point of a molecule in our DFT code, with a search for lower electronic states, 2 runs (5 atoms): 18 to 20 s each on one H200.", "r²SCAN+rVV10 single point of the bulk crystal in our DFT code, with a search for lower electronic states (3 atoms): 4 s on 16 vCPUs (AMD EPYC).", "rev-vdW-DF2 single point of the bulk crystal in our DFT code, with a search for lower electronic states (3 atoms): 3 s on 16 vCPUs (AMD EPYC).", "RPBE single point of the bulk crystal in our DFT code, with a search for lower electronic states (3 atoms): 4 s on 16 vCPUs (AMD EPYC).", "HSE06-D3(BJ) single point of the bulk crystal in our DFT code, with a search for lower electronic states (3 atoms): 32 s on 16 vCPUs (AMD EPYC).", "ωB97M-V single point of the bulk crystal in our DFT code, with a search for lower electronic states (3 atoms): 19 s on one H200."]}